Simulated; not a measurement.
{"material": "amorphous B₀.₈Ta₀.₂O₁.₇ on GaN", "family": "amorphous insulators on GaN and silicon carbide", "design": {"channel": "GaN", "host": "B", "guest": "Ta", "share": 0.2, "nitrogen": 0}, "what": "one cell of amorphous B₀.₈Ta₀.₂O₁.₇", "formula": "Ta9B35O75", "method": "Quenched from the melt with the learned potential PET-MAD, which also gave the vibrations, and relaxed with its cell in r²SCAN (our DFT code). The gap with vibrations is from one snapshot, so its difference from the gap at rest is noisy. A gap is at Γ. It passes over one filled level for every 20 anions, and up to as many empty ones that are spread over fewer than ten atoms. The optical permittivity is from r²SCAN in VASP.", "check_against_measurements": {"summary": "Barriers for holes were compared with 18 photoemission values from three groups, mostly of simple oxides on GaN. A change of insulator within one group's values was 0.63 eV off, against 1.03 eV for predicting no change, but among the metal oxides alone it was hardly better than predicting no change. Barriers for electrons failed the same check (1.6 eV off, no better than no change), and oxynitrides, the interface's own dipole and the other properties are unchecked.", "properties": {"barrier for holes": {"bar": "missed, with an error in a change of 0.63 eV, where 0.5 was allowed and predicting no change gives 1.03", "least_change_taken_as_resolved": "0.65 eV"}}, "failed": {"barrier for electrons": "an error in a change of 1.63 eV, against a bar of 0.50 and 1.60 for predicting no change"}}, "known_limit": "Against 12 measured cases on GaN and SiC, ten of this method's conduction edges were within about 0.8 eV, as often high as low. MgO's was about 3 eV too low, and that of an oxide of Al and Ti 1.5 eV too high. So a change in the barrier for electrons between insulators was no better than predicting none.", "caveats": ["By our own rule, a cell is partly crystallised if its cations' strongest Bragg peak is over half a perfect crystal's. Glassy ones have 0.15 to 0.4 of it, and some lie between.", "The hybrid's gaps of these glasses can miss those of real films by about 2 eV either way. Silica's is 9.9 eV against a measured 8.9 (Afanas'ev and Stesmans, 2000), and MgO's barriers on GaN are 2.3 eV for holes and 0.1 for electrons, against a measured 1.2 and 2.8 (Supardan and colleagues, 2019)."], "quench_ps": 14.4, "partly_crystallised": false, "density_g_cm3": 2.871, "optical_permittivity_zz": 2.273, "gap_ev": {"r2scan": 4.416, "hse06": 5.563, "dielectric_dependent_pbe0": 8.228, "dielectric_dependent_pbe0_with_vibrations": 7.895}, "cations": {"B": {"anions_around": 3.086, "median_bond_angstrom": 1.372}, "Ta": {"anions_around": 5.222, "median_bond_angstrom": 1.919}}, "largest_force_left_ev_angstrom": 0.046, "structure_from_learned_potential": {"lattice_angstrom": [[12.0, 0.0, 0.0], [0.0, 12.0, 0.0], [0.0, 0.0, 12.0]], "sites_fractional": [["O", 0.6446, 0.2596, 0.0525], ["B", 0.3455, 0.7762, 0.3974], ["O", 0.224, 0.3094, 0.984], ["O", 0.8466, 0.0842, 0.0873], ["B", 0.1314, 0.9915, 0.0266], ["O", 0.8484, 0.6712, 0.5156], ["B", 0.3974, 0.2635, 0.5702], ["O", 0.8501, 0.9233, 0.9848], ["O", 0.5768, 0.5837, 0.3585], ["B", 0.8424, 0.6274, 0.97], ["O", 0.3424, 0.7123, 0.3053], ["O", 0.4912, 0.212, 0.5347], ["O", 0.2488, 0.9996, 0.7883], ["O", 0.9603, 0.7535, 0.6475], ["O", 0.521, 0.2216, 0.2307], ["O", 0.8078, 0.5869, 0.2899], ["O", 0.2223, 0.0559, 0.2328], ["O", 0.3864, 0.5637, 0.5222], ["B", 0.5787, 0.1516, 0.5678], ["B", 0.7082, 0.1018, 0.7077], ["O", 0.8294, 0.3928, 0.254], ["O", 0.7949, 0.3501, 0.8704], ["O", 0.4177, 0.8671, 0.4053], ["O", 0.8225, 0.3985, 0.0586], ["O", 0.0176, 0.813, 0.1331], ["B", 0.4514, 0.124, 0.8655], ["Ta", 0.3198, 0.4217, 0.026], ["O", 0.9647, 0.5538, 0.6294], ["B", 0.4286, 0.1588, 0.2335], ["B", 0.2733, 0.0843, 0.3312], ["O", 0.72, 0.4526, 0.4072], ["B", 0.8833, 0.403, 0.1526], ["O", 0.3394, 0.6061, 0.9302], ["B", 0.8039, 0.4301, 0.9508], ["B", 0.4227, 0.7231, 0.2176], ["O", 0.8345, 0.052, 0.4398], ["O", 0.5053, 0.8067, 0.2375], ["B", 0.6813, 0.9238, 0.2889], ["O", 0.2768, 0.7537, 0.4864], ["Ta", 0.068, 0.5433, 0.0887], ["O", 0.1563, 0.7316, 0.6753], ["O", 0.2247, 0.5161, 0.1092], ["O", 0.0922, 0.423, 0.7145], ["B", 0.9297, 0.6541, 0.602], ["O", 0.5377, 0.1647, 0.9246], ["Ta", 0.5344, 0.3468, 0.1263], ["O", 0.3167, 0.2087, 0.6296], ["B", 0.0217, 0.7427, 0.2199], ["O", 0.0014, 0.2826, 0.8924], ["B", 0.1163, 0.0836, 0.4663], ["B", 0.4377, 0.4643, 0.5218], ["O", 0.7531, 0.1331, 0.8068], ["O", 0.1865, 0.2069, 0.7751], ["O", 0.1601, 0.8803, 0.0131], ["O", 0.222, 0.0698, 0.4311], ["B", 0.8845, 0.8194, 0.9529], ["B", 0.0533, 0.4732, 0.6093], ["O", 0.0144, 0.3865, 0.5336], ["O", 0.979, 0.0995, 0.7927], ["O", 0.3361, 0.8446, 0.8753], ["O", 0.7416, 0.9733, 0.2084], ["O", 0.3751, 0.3713, 0.5442], ["B", 0.9455, 0.303, 0.5539], ["Ta", 0.8322, 0.7176, 0.3698], ["O", 0.4793, 0.4147, 0.9926], ["O", 0.7776, 0.0552, 0.6284], ["O", 0.9963, 0.4166, 0.1515], ["Ta", 0.1302, 0.3638, 0.852], ["O", 0.0245, 0.0269, 0.0244], ["O", 0.1492, 0.5323, 0.5561], ["B", 0.7536, 0.0746, 0.5179], ["B", 0.7847, 0.4743, 0.3161], ["B", 0.9239, 0.1225, 0.438], ["O", 0.4339, 0.0111, 0.8613], ["O", 0.0655, 0.64, 0.2191], ["O", 0.22, 0.0625, 0.0363], ["O", 0.3282, 0.6061, 0.7318], ["O", 0.1004, 0.0979, 0.5798], ["O", 0.5512, 0.4514, 0.5044], ["B", 0.0674, 0.7964, 0.0243], ["B", 0.6161, 0.4968, 0.4248], ["O", 0.8094, 0.7341, 0.9441], ["B", 0.3203, 0.5507, 0.8273], ["Ta", 0.2563, 0.6349, 0.5901], ["O", 0.9264, 0.609, 0.044], ["O", 0.3806, 0.1231, 0.1334], ["O", 0.654, 0.1186, 0.488], ["Ta", 0.8791, 0.234, 0.8036], ["O", 0.5812, 0.9566, 0.3307], ["O", 0.0848, 0.487, 0.937], ["O", 0.649, 0.0621, 0.0562], ["O", 0.5985, 0.4662, 0.2036], ["O", 0.7887, 0.539, 0.9218], ["O", 0.3745, 0.3553, 0.1584], ["O", 0.1364, 0.6941, 0.0148], ["O", 0.9119, 0.2291, 0.474], ["B", 0.9114, 0.0086, 0.0314], ["B", 0.298, 0.2036, 0.7409], ["B", 0.5476, 0.5617, 0.2496], ["B", 0.3386, 0.9543, 0.8402], ["O", 0.3767, 0.131, 0.3317], ["O", 0.4755, 0.6182, 0.1877], ["O", 0.9943, 0.8017, 0.9331], ["O", 0.6006, 0.1296, 0.6792], ["O", 0.0655, 0.9047, 0.7043], ["O", 0.9647, 0.775, 0.3183], ["O", 0.3833, 0.1999, 0.8151], ["B", 0.2749, 0.0813, 0.1336], ["B", 0.4987, 0.8761, 0.3251], ["O", 0.361, 0.7608, 0.112], ["O", 0.8978, 0.2852, 0.6605], ["B", 0.613, 0.1589, 0.008], ["Ta", 0.1092, 0.0519, 0.7274], ["B", 0.7423, 0.0417, 0.1172], ["B", 0.0626, 0.793, 0.6784], ["O", 0.0252, 0.0845, 0.3995], ["Ta", 0.2856, 0.7466, 0.9855], ["O", 0.7294, 0.8284, 0.3392], ["O", 0.2928, 0.4419, 0.8434]]}, "structure_after_r2scan": {"lattice_angstrom": [[12.603, 0.673, 0.077], [0.673, 12.131, 0.501], [0.077, 0.501, 12.189]], "sites_fractional": [["O", 0.6303, 0.2272, 0.0406], ["B", 0.3534, 0.7518, 0.3887], ["O", 0.2168, 0.2963, 0.9937], ["O", 0.8492, 0.0421, 0.1105], ["B", 0.1153, 0.9787, 0.0271], ["O", 0.8802, 0.7028, 0.5306], ["B", 0.4158, 0.2416, 0.6035], ["O", 0.8553, 0.9358, 0.9596], ["O", 0.5501, 0.528, 0.3516], ["B", 0.8509, 0.6486, 0.9424], ["O", 0.3481, 0.6785, 0.3126], ["O", 0.4892, 0.1933, 0.533], ["O", 0.2509, 0.0038, 0.8004], ["O", 0.9912, 0.8044, 0.6244], ["O", 0.5038, 0.1566, 0.1918], ["O", 0.8084, 0.5732, 0.3438], ["O", 0.2053, 0.055, 0.2331], ["O", 0.3998, 0.5436, 0.5566], ["B", 0.5947, 0.1757, 0.5521], ["B", 0.738, 0.1648, 0.6798], ["O", 0.8024, 0.4142, 0.2436], ["O", 0.8133, 0.3776, 0.866], ["O", 0.4167, 0.8384, 0.3734], ["O", 0.8074, 0.4253, 0.0508], ["O", 0.9966, 0.8078, 0.1176], ["B", 0.445, 0.0916, 0.895], ["Ta", 0.3, 0.3999, 0.038], ["O", 0.0037, 0.6069, 0.6613], ["B", 0.4096, 0.1147, 0.2074], ["B", 0.2626, 0.0785, 0.322], ["O", 0.712, 0.4271, 0.4155], ["B", 0.8607, 0.4231, 0.147], ["O", 0.3189, 0.5875, 0.9481], ["B", 0.8099, 0.4568, 0.9401], ["B", 0.4138, 0.6817, 0.2159], ["O", 0.8459, 0.1736, 0.405], ["O", 0.4968, 0.7544, 0.2183], ["B", 0.6676, 0.8959, 0.2913], ["O", 0.2961, 0.7431, 0.4844], ["Ta", 0.0509, 0.5375, 0.0864], ["O", 0.1761, 0.7543, 0.6665], ["O", 0.1979, 0.4862, 0.1196], ["O", 0.1005, 0.4358, 0.7224], ["B", 0.9627, 0.7015, 0.6093], ["O", 0.5377, 0.1119, 0.9385], ["Ta", 0.5164, 0.3038, 0.1197], ["O", 0.3521, 0.1773, 0.6659], ["B", 0.9923, 0.7342, 0.2057], ["O", 0.0109, 0.2876, 0.8886], ["B", 0.1247, 0.1257, 0.4658], ["B", 0.4513, 0.4406, 0.5607], ["O", 0.778, 0.1807, 0.7798], ["O", 0.1987, 0.2173, 0.7777], ["O", 0.1462, 0.8663, 0.0176], ["O", 0.2187, 0.0837, 0.4243], ["B", 0.8937, 0.8345, 0.9255], ["B", 0.0703, 0.5109, 0.6266], ["O", 0.0205, 0.4555, 0.5431], ["O", 0.9983, 0.1259, 0.7779], ["O", 0.3231, 0.8325, 0.8904], ["O", 0.7414, 0.9551, 0.2396], ["O", 0.401, 0.3539, 0.6099], ["B", 0.9645, 0.3689, 0.5547], ["Ta", 0.8327, 0.7102, 0.3884], ["O", 0.4541, 0.3886, 0.9966], ["O", 0.8087, 0.1502, 0.5934], ["O", 0.9688, 0.4252, 0.1504], ["Ta", 0.1318, 0.364, 0.8592], ["O", 0.0123, 0.0208, 0.0164], ["O", 0.1699, 0.5507, 0.5755], ["B", 0.7724, 0.1625, 0.4862], ["B", 0.7752, 0.4683, 0.3329], ["B", 0.941, 0.212, 0.4284], ["O", 0.4228, 0.984, 0.8871], ["O", 0.0348, 0.6281, 0.2127], ["O", 0.1963, 0.0415, 0.0406], ["O", 0.326, 0.6032, 0.7523], ["O", 0.1226, 0.1432, 0.5765], ["O", 0.5551, 0.4173, 0.5219], ["B", 0.0585, 0.7898, 0.0183], ["B", 0.6049, 0.4571, 0.4299], ["O", 0.8259, 0.7577, 0.9035], ["B", 0.3089, 0.5429, 0.8454], ["Ta", 0.2726, 0.6373, 0.6032], ["O", 0.9219, 0.6213, 0.0259], ["O", 0.3544, 0.0871, 0.117], ["O", 0.6659, 0.1638, 0.466], ["Ta", 0.8971, 0.2657, 0.7932], ["O", 0.562, 0.9126, 0.2791], ["O", 0.0752, 0.4816, 0.9418], ["O", 0.6661, 0.0308, 0.0682], ["O", 0.5645, 0.4019, 0.2138], ["O", 0.8019, 0.5662, 0.8999], ["O", 0.3621, 0.3185, 0.1618], ["O", 0.1265, 0.6832, 0.0215], ["O", 0.9417, 0.314, 0.4664], ["B", 0.908, 0.9962, 0.0283], ["B", 0.3085, 0.1915, 0.7684], ["B", 0.5216, 0.5036, 0.2491], ["B", 0.3318, 0.9433, 0.858], ["O", 0.3658, 0.1003, 0.3102], ["O", 0.4547, 0.5727, 0.1848], ["O", 0.0009, 0.8074, 0.9193], ["O", 0.6309, 0.171, 0.6598], ["O", 0.0936, 0.938, 0.6809], ["O", 0.9319, 0.7694, 0.2973], ["O", 0.3738, 0.1793, 0.8571], ["B", 0.2516, 0.062, 0.1301], ["B", 0.4909, 0.8328, 0.2902], ["O", 0.3396, 0.7306, 0.12], ["O", 0.9211, 0.3333, 0.6568], ["B", 0.6126, 0.122, 0.0147], ["Ta", 0.1272, 0.0757, 0.7198], ["B", 0.7494, 0.0123, 0.1384], ["B", 0.0893, 0.8287, 0.6591], ["O", 0.0342, 0.1492, 0.4057], ["Ta", 0.2691, 0.732, 0.9957], ["O", 0.7099, 0.8073, 0.3667], ["O", 0.2798, 0.4379, 0.8587]]}, "run_times": ["r²SCAN and HSE06 on the channel's crystal in our DFT code (4 atoms): 11 s on 16 vCPUs (Intel Xeon).", "melt, quench and vibrations of the glass with PET-MAD, 6 runs (119 atoms): 3,123 to 4,122 s each on 4 vCPUs (AMD EPYC).", "r²SCAN relaxation of the glass in our DFT code, 6 runs (119 atoms): 272 to 992 s each on 16 vCPUs (AMD EPYC, Intel Xeon).", "levels of the glass in our DFT code, once with HSE06 and twice with dielectric-dependent PBE0, 6 runs (119 atoms): 239 to 774 s each on 16 vCPUs (AMD EPYC, Intel Xeon).", "melt and quench of the insulator on the channel with PET-MAD, 10 runs (301 atoms): 1,010 to 2,274 s each on 16 vCPUs (AMD EPYC, Intel Xeon).", "r²SCAN relaxation of the stack in our DFT code, 10 runs (391 atoms): 358 to 926 s each on 16 vCPUs (AMD EPYC, Intel Xeon)."]}